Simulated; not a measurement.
{"formula": "Cu2MoO4", "space_group": "Fddd", "property": "point defect", "of": {"defect": "Cu vacancy"}, "method": {"name": "HSE06 supercell at one k-point, with the atoms held where r²SCAN left them after a search in PBEsol, and corrected for its size", "program": "VASP 6.6.1, with our DFT code for the band gap and the permittivities, and pydefect 0.10.1 for the correction", "known_error": "This sort of defect wasn't checked systematically, but donors' levels deeper than 0.1 eV were 0.3 eV from measured ones on average, and anion vacancies' 0.5 eV; it binds localised holes less deeply than our study in r²SCAN, by up to 2 eV in the widest gaps."}, "notes": ["Charges from +1 to −1 were calculated, in a supercell of 70 atoms whose images lie 9.9 Å apart. There, at one mean-value k-point, away from Γ, VASP relaxed eight defect structures with PBEsol, and then, with r²SCAN, the best at each charge that the defect held. A relaxation stops, often at its first step in the second functional, once it is predicted to gain under 4 meV more in the first or 8 meV in the second, and that gain is counted. One that runs out of steps may have up to 50 meV left. The size correction (after Kumagai and Oba) uses a static permittivity of 7.4 to 9.7 by axis.", "Only the nearest neighbours are listed, so longer bonds may be left out.", "In such a compound of Mo, HSE06's gap may be too wide as well as too narrow, and the levels' depths err with it.", "The remaining notes are on the crystal's structure and ground state.", "r²SCAN binds monovalent Cu in oxides too weakly against divalent Cu and the metal, by about 0.1 eV for each Cu atom in our test against measurement. So it makes Cu₂O unstable against CuO and Cu, though the real one is stable.", "r²SCAN puts Cu's and Ag's filled d levels too high, so such a compound's gap is typically 0.8 to 1.5 eV too narrow, and can close."], "caution": "Some of these results are doubtful; see the notes after them.", "values": {"host_band_gap_eV": 2.54, "stable_charges": [0, -1], "further_charges_may_be_stable": true, "transition_levels": [{"charges": "0/-1", "above_valence_band_eV": 0.51, "below_conduction_band_eV": 2.03}]}, "structure": {"origin_choice": 2, "cell": {"a": 8.917, "b": 9.26, "c": 9.949}, "sites": [["Cu", "16g", 0.125, 0.125, 0.4927], ["Mo", "8a", 0.125, 0.125, 0.125], ["O", "32h", -0.0133, 0.267, 0.4833]], "relaxed_in": "r²SCAN", "starting_structure": "a calculated one from the Open Quantum Materials Database"}, "ground_state": {"method": "r²SCAN", "program": "our DFT code", "energy_above_hull_meV_per_atom": 52, "magnetic_order": "none"}, "notes_on_the_results": {"notes": ["VASP then ran HSE06 on two of the defect's structures and on the perfect cell, with the atoms held. Those are the states that were stable in r²SCAN or might become so, and the hybrid hasn't tested any other charge. The valence-band top is the perfect cell's highest level, moved by r²SCAN's step from its k-point to the true top, and the gap of 2.5 eV is HSE06's by our DFT code.", "As the Fermi level rises through the gap, the defect's charge goes from 0 to −1. (0/−1) lies 0.51 eV above the valence-band top and 2.03 eV below the conduction-band bottom. No positive state was found to be stable in the gap (but no starting structure put a second hole into the first one's distortion).", "Counting from the valence-band top, the study from r²SCAN's energies, in the same gap, has (0/−1) at 0.60 eV. That study's energy at a charge of 0 isn't plain r²SCAN's, whose self-interaction tends to spread a carrier. The trapped hole's energy is taken from its orbital, as calculated in the same structure without that carrier.", "At a charge of −1, one Cu atom nearby moves 1.3 Å, to lie between two empty sites, and then has 4 O at 2.04 Å. At a charge of 0, with one unpaired electron and 80% of the atoms' spin on one Cu, one Cu atom nearby moves 1.3 Å, to lie between two empty sites, and then has 4 O at 2.01 to 2.06 Å.", "At a charge of 0, HSE06 leaves a force of 1.3 eV/Å, net of any in the perfect cell, on an atom, so that state might gain up to some tenths of an eV by relaxing. With self-interaction taken out, the study in r²SCAN traps a hole 0.60 eV from the valence-band top, at a charge of 0. Methods can differ by half an eV or more on such a carrier, even on one structure.", "The remaining notes are on the crystal's structure and ground state.", "The crystal's relaxation moved far from the starting structure."]}, "run_times": {"this_property": ["Our DFT code, r²SCAN single point (14 atoms, 4×4×4 k-mesh): 17 s on 4 vCPUs (Intel Xeon Platinum 8259CL).", "Our DFT code, HSE06 single point with band energies (14 atoms, 4×4×4 k-mesh, bands at 2 k-points): 68 s on 16 vCPUs (AMD EPYC).", "Our DFT code, r²SCAN single point with band energies (14 atoms, 5×5×5 k-mesh, bands at 4 k-points): 36 s on 4 vCPUs (AMD EPYC 7R43).", "Our DFT code, r²SCAN DFPT Γ-point phonons, permittivity and Born charges with their ground state (14 atoms, 75 k-points, further k-points of its own for the field's response): 2.5 min on 4 vCPUs (Intel Xeon 6975P-C).", "pydefect, finite-size charge corrections, 13 runs: 2 to 3 s each on 4 vCPUs, summing to 32 s.", "Its runs, timed or not, include those on the perfect crystal, and the semilocal search for the defect's structures."]}}